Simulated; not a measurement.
{"formula": "KAuS5", "space_group": "Ibam", "property": "point defect", "of": {"defect": "interstitial H"}, "method": {"name": "HSE06 supercell at one k-point, with the atoms held where r²SCAN left them after a search in PBEsol, and corrected for its size", "program": "VASP 6.6.1, with our DFT code for the band gap and the permittivities, and pydefect 0.10.1 for the correction"}, "notes": ["Charges from +1 to −1 were calculated, in a supercell of 56 atoms whose images lie 10.4 Å apart. There, at one mean-value k-point, away from Γ, VASP relaxed twelve defect structures with PBEsol, and then, with r²SCAN, the best at each charge that the defect held. A relaxation stops, often at its first step in the second functional, once it is predicted to gain under 4 meV more in the first or 8 meV in the second, and that gain is counted. One that runs out of steps may have up to 50 meV left. The size correction (after Kumagai and Oba) uses a static permittivity of 5.6 to 8.1 by axis.", "Only its likeliest places were calculated, so a lower one may have been missed. Only the nearest neighbours are listed, so longer bonds may be left out.", "The remaining notes are on the crystal's structure and ground state.", "The gap in r²SCAN is typically 20 to 30% too narrow, by our tests."], "caution": "Some of these results are doubtful; see the notes after them.", "structure": {"cell": {"a": 8.463, "b": 10.869, "c": 15.601}, "sites": [["K", "4a", 0, 0, 0.25], ["K", "4d", 0.5, 0, 0], ["Au", "8g", 0, 0.3633, 0.25], ["S", "8j", 0.0669, 0.161, 0], ["S", "16k", 0.2006, 0.3608, 0.1493], ["S", "16k", 0.2086, 0.1795, 0.1072]], "relaxed_in": "r²SCAN", "starting_structure": "a measured one from the Crystallography Open Database"}, "values": {"host_band_gap_eV": 2.62, "stable_charges": [1, 0, -1], "transition_levels": [{"charges": "+1/0", "above_valence_band_eV": 1.01, "below_conduction_band_eV": 1.61}, {"charges": "0/-1", "above_valence_band_eV": 1.34, "below_conduction_band_eV": 1.27}]}, "ground_state": {"method": "r²SCAN", "program": "our DFT code", "energy_above_hull_meV_per_atom": 0, "magnetic_order": "none"}, "notes_on_the_results": {"notes": ["VASP then ran HSE06 on four of the defect's structures and on the perfect cell, with the atoms held. Those are the states that were stable in r²SCAN or might become so, and the hybrid hasn't tested any other charge. The valence-band top is the perfect cell's highest level, moved by r²SCAN's step from its k-point to the true top, and the gap of 2.6 eV is HSE06's by our DFT code. These values leave out spin–orbit coupling, which narrows the ground state's gap by 0.06 eV.", "As the Fermi level rises through the gap, the defect's charge goes from +1 to 0, then −1. (+1/0) lies 1.01 eV above the valence-band top and 1.61 eV below the conduction-band bottom. (0/−1) lies 1.34 eV above the valence-band top and 1.27 eV below the conduction-band bottom.", "Counting from the valence-band top, the study from r²SCAN's energies, in the same gap, has (+1/0) at 0.93 eV; (0/−1) at 1.36 eV.", "At a charge of +1, it has 1 S at 1.46 Å. At a charge of 0, with one unpaired electron and 66% of the atoms' spin on one S and one Au, it has 1 S at 1.37 Å, and one S atom has moved 0.7 Å away from it. At a charge of −1, it has 1 S at 1.40 Å, and one S atom has moved 1.3 Å away from it.", "In r²SCAN the lowest state at a charge of −1 came from the proton's own structure, and lies 0.34 eV below the best from the other starting structures. From +1 to that state the H stays bonded to S, and one S–S bond lengthens from 2.18 to 3.54 Å.", "HSE06 often makes so wide a gap too narrow, by a few tenths of an eV or, in the widest, by over 2 eV, so levels may lie further from one edge or both than is given, and one just inside the true gap may be missed."], "on_the_method": {"known_error": "This sort of defect wasn't checked systematically, but donors' levels deeper than 0.1 eV were 0.3 eV from measured ones on average, and anion vacancies' 0.5 eV."}}, "run_times": {"this_property": ["Our DFT code, r²SCAN single point (28 atoms, 16 k-points): 8 s on 4 vCPUs (AMD EPYC).", "Our DFT code, HSE06 single point (28 atoms, 16 k-points): 84 s on 32 vCPUs (Intel Xeon).", "Our DFT code, r²SCAN single point with band energies (28 atoms, 36 k-points, bands at 4 k-points): 13 s on 16 vCPUs (Intel Xeon).", "Our DFT code, r²SCAN DFPT Γ-point phonons, permittivity and Born charges with their ground state (28 atoms, 24 k-points, further k-points of its own for the field's response): 2.3 min on 16 vCPUs (AMD EPYC).", "pydefect, finite-size charge corrections, 16 runs: 2 s each on 4 vCPUs, summing to 32 s.", "Its runs, timed or not, include those on the perfect crystal, and the semilocal search for the defect's structures."]}}